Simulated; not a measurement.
{"property": "adsorption energy", "adsorbate": "N2O", "adsorbate_name": "nitrous oxide", "adsorbate_formula": "N2O", "surface": "bare MgO(100)", "series": ["Adsorption of oxidants on bare MgO(100), changing the oxidant", "Adsorption of N2O on bare oxides, changing the oxide"], "definition": "The energy of the slab with one adsorbate, less those of the relaxed clean slab and the free adsorbate, so that a negative one means binding. It has no zero-point, thermal or spin–orbit term.", "method": "Plane-wave PAW DFT, with a dipole correction and Gaussian smearing of 0.01 eV, extrapolated to none. r²SCAN+rVV10 relaxed the slabs at a cutoff of 570 eV with the Γ point. rev-vdW-DF2, RPBE-D3, HSE06-D3 and ωB97M-V are self-consistent single points on those structures, at 510 eV (570 for ωB97M-V). D3 is the dftd3 library's, with zero damping for RPBE and Becke–Johnson damping for HSE06. The free adsorbate is in a box, at Γ. The DFT code's cutoffs are the middle of a smooth edge, and its single points have its search for lower electronic states. The slab's runs have no spin, and that with the adsorbate was tested for a magnetic state.", "slab": "The slab was cut from the bulk crystal, with 3 planes, of which the lowest is held. Its back is bare and relaxed. Its cell has 48 Mg and 48 O, and one adsorbate on one side, which is 0.71 per nm².", "search": "The learned potential PET-MAD with D3 proposed poses from 80 starts and 24 further moves. DFT took a few steps in 10 trials, and went on to relax 4. The search was for the whole molecule, and didn't look for its reactions, whose products may lie much lower. Starts were put in contact, so a barrier may lie between the gas and a structure here.", "known_errors": "Against 25 measured energies of small molecules on bare MgO, TiO₂ and ZnO, r²SCAN+rVV10 passed our check. It missed them by 0.12 eV on average (20% of their mean), always binding too strongly, and changes between like cases by 0.08 eV (23%). The other methods' errors in the energies were 9% in rev-vdW-DF2, 17% in RPBE-D3, 24% in HSE06-D3 and 19% in ωB97M-V. In 76 adsorptions of molecules on silicon and, less often, its oxide and nitride, mostly weak ones, the mean differences from our values corrected to CCSD(T) were 8% (0.05 eV) for r²SCAN+rVV10, 10% for rev-vdW-DF2, 12% for ωB97M-V, 15% for RPBE-D3 and 17% for HSE06-D3. In 70 random cases, two searches that were at least as thorough as this one differed by over 0.05 eV in five (by up to 1.2 eV, or about 50%), and in a sixth only one of them found a minimum with the molecule whole. So a lower structure is missed in a few per cent or more. In 25 cases, 1.3 to 2 times the area moved the energy by 0.02 eV on average (1%), and 0.19 at most. In 27 cases on nine crystalline faces, a slab half as thick again moved it by 0.01 eV on average (1%) and 0.08 at most, but on rutile TiO₂(110) the thickness moved it by up to 0.3 eV (12%).", "adsorption_energy_eV": {"r²SCAN+rVV10": -0.33, "rev-vdW-DF2": -0.22, "RPBE-D3": -0.24, "HSE06-D3": -0.35, "ωB97M-V": -0.34}, "agreement": "The 5 functionals agree on the sign. They span 0.13 eV, or 39% of r²SCAN+rVV10's value.", "in_r²SCAN+rVV10": {"geometry": {"about": "A bond here is a distance within 0.4 Å of the sum of two covalent radii, or 0.3 Å with H, and a partial one within about 0.7 Å.", "binding": "Its O is near enough to the surface's Mg for a long or partial bond.", "bonds_to_the_surface": {"adsorbate O (which had bonds to 1 N) to surface Mg (which had bonds to 5 O)": {"ang": [2.49], "bond_index_ICOBI": [0.05]}}, "height_of_its_lowest_O_over_the_outermost_Mg_and_O_ang": 2.48, "its_most_changed_bonds_free_and_adsorbed_ang": {"N–O": [[1.179, 1.182]], "N–N": [[1.126, 1.124]]}, "largest_move_in_the_slab_but_for_H_ang": {"Mg": 0.03}, "shortest_distance_to_its_periodic_images_ang": 9.61}, "parts_of_the_energy_eV": {"straining_the_slab": 0.01, "straining_the_adsorbate": 0.0, "joining_the_two_in_those_shapes": -0.34}, "rVV10's_term_within_the_whole_eV": -0.14, "bader_charges_e": {"net_on_the_adsorbate's_atoms": -0.05, "at_its_closest_bonds_before_and_after": {"adsorbate O (which had bonds to 1 N)": [-0.36, -0.41], "surface Mg (which had bonds to 5 O)": [1.74, 1.75]}}, "dipole_of_the_free_adsorbate_debye": 0.12, "shift_of_the_vacuum_level_on_adsorption_eV": -0.1, "vibrations": {"about": "Harmonic and unscaled. The slab is fixed. Modes against the surface are rough, and those under 100 cm⁻¹ aren't listed.", "free_per_cm": [2343, 1338, 617, 616], "adsorbed_per_cm": [2345, 1327, 592, 591, 129], "change_of_zero_point_energy_on_adsorption_eV": 0.02}, "other_relaxed_structures": [{"binding": "Its N is near enough to the surface's Mg for a long or partial bond.", "closest_bonds": ["adsorbate N (which had bonds to 1 N) to surface Mg (which had bonds to 5 O), 2.62 Å"], "energy_from_the_same_zero_eV": -0.25}], "structure": {"about": "In Å, from the slab's nearest atom, with z along the outward normal.", "cell_ang": [[11.866, 0.0, 0.0], [0.0, 11.866, 0.0], [0.0, 0.0, 21.0]], "adsorbate": ["N 0.00 2.50 2.89", "N 0.00 1.40 2.69", "O 0.00 0.23 2.47"], "nearest_atoms_of_the_slab": ["Mg 0.00 0.00 0.00", "Mg 0.00 3.00 -0.03", "O -1.48 1.50 0.03", "O 1.48 1.50 0.03", "O -1.49 -1.47 0.01", "O 1.49 -1.47 0.01", "O -1.48 4.47 0.01", "O 1.48 4.47 0.01", "Mg -2.97 0.02 -0.03", "Mg 2.97 0.02 -0.03"]}}, "orbital_levels_from_the_vacuum_eV": {"about": "A thin slab's edges differ from a thick crystal's, and may be those of either face. An empty level within 1.2 eV of the vacuum is left out.", "r²SCAN+rVV10": {"clean_slab_over_the_whole_zone": {"highest_filled": -5.45, "lowest_empty": -1.36}, "free_adsorbate": {"highest_filled": -8.64, "lowest_empty": -1.22}, "with_the_adsorbate_on_the_mesh": {"highest_filled": -5.35, "lowest_empty": -1.68, "shares_of_those_on_the_adsorbate": [0.0, 0.91]}}, "HSE06": {"clean_slab_over_the_whole_zone": {"highest_filled": -6.1, "lowest_empty": -1.22}, "free_adsorbate": {"highest_filled": -9.42}, "with_the_adsorbate_on_the_mesh": {"highest_filled": -6.0, "shares_of_those_on_the_adsorbate": [0.0]}}}, "runs_below": "They are those on the slab with its adsorbate, and any that ran out of memory. The references' had like inputs, and are left out with their warnings. The first steps were stopped after six on purpose, which the DFT code can call a failure.", "run_times": ["search for poses with the learned potential PET-MAD-S 1.6.0 and D3 (99 atoms): 527 s on 16 vCPUs (Intel Xeon).", "r²SCAN+rVV10 first steps from several poses in the DFT code, 3 runs (99 atoms): 193 to 499 s each on 8 vCPUs (AMD EPYC, Intel Xeon).", "r²SCAN+rVV10 relaxation, 2 runs (99 atoms): 92 to 143 s each on 8 vCPUs (AMD EPYC).", "r²SCAN+rVV10 forces at displaced structures, for vibrations, in the DFT code (99 atoms): 320 s on 8 vCPUs (AMD EPYC).", "r²SCAN+rVV10 single point, 2 runs (99 atoms): 108 to 121 s each on 8 vCPUs (AMD EPYC, Intel Xeon).", "rev-vdW-DF2 and RPBE single points (99 atoms): 21 s on 8 vCPUs (AMD EPYC).", "HSE06 single point (99 atoms): 329 s on 8 vCPUs (AMD EPYC).", "ωB97M-V single point (99 atoms): 781 s on 8 vCPUs (AMD EPYC)."]}